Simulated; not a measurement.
{"subject": "a clean grain boundary", "material": "Mo (bcc)", "boundary": "Σ13 (431)[-111] symmetric tilt boundary", "method": "Plane-wave PAW DFT in our DFT code, at 0 K, without vibrations or spin–orbit coupling. The cell is a periodic bicrystal of 40 atoms, with two equivalent boundaries about 13 Å apart. r²SCAN relaxed its atoms (to 0.01 eV/Å, from a shaken start in place of the program's test for saddles) and its third vector, with the other two held at r²SCAN's bulk lattice. The boundary's energy is the bicrystal's excess over the perfect crystal, on the same k-points in the plane. The work of separation is the energy to part one boundary into two faces in the same repeat, so it has no plastic work and no larger reconstruction. The faces are as the cut leaves them, and may keep part of the boundary. r²SCAN relaxed the faces on a coarser mesh, and their energy is on the bicrystal's. The values in PBEsol and RPBE are single points on r²SCAN's structures, scaled evenly to each method's own bulk volume. The bicrystal's mesh has 128 k-points, a Gaussian smearing of 0.15 eV is extrapolated to none, and the smooth cutoff's middle is 450 eV in r²SCAN, 450 eV in PBEsol and 450 eV in RPBE. The search for lower electronic states was on for these energies.", "search": "Potentials only proposed the structures. 2,399 trials, many with annealing, varied the grains' slide and the boundary's number of atoms, in repeats of up to 3 coincidence cells. Most ran on the learned potential NEP89, and the learned potential PET-MAD ranked the best. The first two searches, which were independent, ended on the same energy. r²SCAN relaxed 2 candidates, and this is the lowest that ended soundly, or the simplest within 0.003 J/m² plus 0.7% of it. The cut is the weakest that the potential found among 21 flat and wavy ones.", "lab_check": "This sort missed its lab check, of clean boundaries in metals. The median of three of our higher-energy boundaries stood for a polycrystal. The energies were measured hot, and ours are at 0 K. Works of separation are unchecked.", "our_tests": "These are of samples from all our crystals. Of 62 boundaries searched again, about three times as long and from other seeds, 4 fell by 3 to 5% in energy and no other by over 1%. In 30, grains 1.7 times as thick changed the energy by 1.3% on average (at most 6.5%), and the excess volume by 0.03 Å (10% of its mean). Relaxing 13 again, with no symmetry and the program's own tolerances and test for saddles, left 12 within 0.5%, while one grain of the other transformed. On six, VASP's r²SCAN was within 3% of our DFT code's in the work of separation, and in the energy within 4%, or 0.003 J/m² for a twin of 0.02.", "geometry": {"relation": "The upper grain is the lower one turned by 180° about the boundary's normal.", "disorientation_deg": 27.8, "lower_grain's_directions": {"x": "[-111]", "y": "[2-57]"}, "r²SCAN_lattice_constants_A": [3.151, 3.151, 3.151], "in_series": ["symmetric tilt about [-111], at 27.8° (the tilt angle, which is 0° on (110))"]}, "boundary_energy_J_m2": {"r²SCAN": 1.931, "PBEsol": 1.898, "RPBE": 1.73}, "work_of_separation_J_m2": {"r²SCAN": 4.53, "PBEsol": 4.79, "RPBE": 3.9}, "agreement": "The methods agree on the sign of the boundary's energy, and span 10% of r²SCAN's value. The methods agree on the sign of the work of separation, and span 20% of r²SCAN's value.", "r²SCAN_form": {"about": "A bond joins atoms within 3.8 Å. An atom is disturbed if its nearest shells, of twelve or more atoms, lie, as a root mean square, over a tenth of the shortest bond from their places in either grain. A hole's radius is the distance from its middle to the nearest nucleus. Counts are for one boundary.", "excess_volume_A3_per_A2": 0.25, "repeat_in_coincidence_cells": 1, "repeat's_area_A2": 25.3, "the_boundary's_plane_is": "a glide plane", "disturbed_atoms_per_nm2": 31.6, "net_bonds_missing_per_nm2": 7.9, "bonds_cut_in_separation_per_nm2": 55.3, "shortest_distances_A": {"bicrystal": {"Mo–Mo": 2.49}, "bulk": {"Mo–Mo": 2.73}}, "roomiest_hole's_radius_A": {"bicrystal": 2.06, "bulk": 1.76}}, "r²SCAN_sites": {"about": "The 5 most disturbed of the boundary's unlike sites, and then the bulk's.", "columns": ["element", "height_over_the_boundary_A", "in_each_repeat", "bonds", "shortest_bond_A", "mean_bond_A", "voronoi_volume_A3", "bader_charge_e"], "rows": [["Mo", 0.62, 2, 12, 2.49, 2.85, 15.5, -0.18], ["Mo", 0.9, 2, 15, 2.67, 3.06, 17.7, 0.11], ["Mo", 1.72, 2, 14, 2.49, 2.99, 16.4, -0.01], ["Mo", 2.33, 2, 13, 2.53, 2.9, 16.2, 0.0], ["Mo", 2.94, 2, 14, 2.65, 2.9, 15.5, 0.02], ["Mo", "bulk", null, 14, 2.73, 2.91, 15.6, 0.0]]}, "r²SCAN_structure": {"about": "The relaxed bicrystal, in Cartesian Å. One boundary lies at z = 12.61, and the other at about 0.", "cell": [[2.729, 0.0, 0.0], [0.91, 9.276, 0.0], [0.0, 0.0, 25.211]], "atoms": ["Mo 1.45 1.66 0.62", "Mo 0.68 4.21 0.90", "Mo 2.59 6.84 1.72", "Mo 1.57 9.24 2.33", "Mo 2.47 2.52 2.94", "Mo 1.61 4.98 3.46", "Mo 3.41 7.48 4.16", "Mo 1.58 0.71 4.77", "Mo 0.66 3.21 5.38", "Mo 2.51 5.70 5.97", "Mo 1.58 8.21 6.64", "Mo 2.52 1.42 7.23", "Mo 1.60 3.93 7.83", "Mo 0.68 6.43 8.45", "Mo 2.48 8.94 9.15", "Mo 0.72 2.12 9.66", "Mo 2.52 4.67 10.28", "Mo 1.50 7.08 10.89", "Mo 2.50 0.43 11.71", "Mo 1.74 2.97 11.99", "Mo 2.19 7.61 13.22", "Mo 2.96 5.07 13.50", "Mo 1.05 2.44 14.32", "Mo 2.07 0.03 14.93", "Mo 1.17 6.76 15.55", "Mo 2.03 4.30 16.06", "Mo 0.23 1.80 16.77", "Mo 2.05 8.57 17.38", "Mo 2.97 6.06 17.98", "Mo 1.12 3.58 18.57", "Mo 2.06 1.06 19.24", "Mo 1.12 7.85 19.84", "Mo 2.04 5.35 20.44", "Mo 2.95 2.84 21.05", "Mo 1.16 0.34 21.76", "Mo 2.92 7.16 22.27", "Mo 1.11 4.61 22.88", "Mo 2.14 2.20 23.50", "Mo 1.14 8.85 24.31", "Mo 1.90 6.30 24.59"]}, "run_times": ["search for the boundary's low forms, on the learned potential NEP89 (in LAMMPS) and the learned potential PET-MAD, 2 runs: 449 to 457 s each on 16 vCPUs (AMD EPYC).", "r²SCAN relaxation of the bulk, in our DFT code (1 atoms): 12 s on 16 vCPUs (AMD EPYC).", "r²SCAN relaxation of one form of the boundary, with single points of it and of the perfect crystal, in our DFT code, 2 runs (40 to 44 atoms): 119 to 135 s each on 16 vCPUs (AMD EPYC).", "search for the boundary's lowest vacancy and self-interstitial, on the search's potentials (160 atoms): 145 s on 16 vCPUs (AMD EPYC).", "r²SCAN relaxation of the boundary's supercell, in our DFT code, 2 runs (160 atoms): 61 to 195 s each on 16 vCPUs (AMD EPYC).", "search for the weakest cut, on the learned potential PET-MAD (40 atoms): 38 s on 16 vCPUs (AMD EPYC).", "r²SCAN relaxation and single point of the cleaved cell, in our DFT code (40 atoms): 346 s on 16 vCPUs (AMD EPYC).", "r²SCAN single points of the bicrystal and the perfect crystal, in our DFT code (40 atoms): 212 s on 16 vCPUs (AMD EPYC).", "PBEsol relaxation of the bulk, in our DFT code (1 atoms): 13 s on 16 vCPUs (AMD EPYC).", "PBEsol single points of the bicrystal and the perfect crystal, in our DFT code (40 atoms): 104 s on 16 vCPUs (AMD EPYC).", "PBEsol single point of the cleaved cell, in our DFT code (40 atoms): 183 s on 16 vCPUs (AMD EPYC).", "RPBE relaxation of the bulk, in our DFT code (1 atoms): 13 s on 16 vCPUs (AMD EPYC).", "RPBE single points of the bicrystal and the perfect crystal, in our DFT code (40 atoms): 111 s on 16 vCPUs (AMD EPYC).", "RPBE single point of the cleaved cell, in our DFT code (40 atoms): 167 s on 16 vCPUs (AMD EPYC)."]}